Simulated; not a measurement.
{"formula": "Cu2HfTeSeS", "space_group": "C2/m", "property": "Bader charges", "method": {"name": "r²SCAN, with Bader's analysis of the density", "program": "our DFT code", "known_error": "In our tests on over 100 crystals, our DFT code's and VASP's mean charges of an element differed by 0.01 e in the median, and by about 0.3 e at most, in perchlorates, where our DFT code's match a calculation with all the electrons."}, "notes": ["Sites are numbered by element in the order of the structure's list, and are given only where an element's atoms differ by 0.05 e or more.", "A Bader charge is not an oxidation state: in a salt it's usually smaller, and in an alloy it also counts how the atoms share the space.", "Our own script averages the atoms' charges, and gives any maximum of the density on a bond between two like atoms of a non-metal or metalloid to those atoms.", "The values leave out spin–orbit coupling.", "The remaining notes are on the crystal's structure and ground state.", "r²SCAN puts Cu's and Ag's filled d levels too high, so such a compound's gap is typically 0.6 to 1.1 eV too narrow, and can close."], "structure": {"cell": {"a": 19.319, "b": 3.925, "c": 7.222, "beta": 99.31}, "sites": [["Cu", "4i", 0.0424, 0, 0.163], ["Cu", "4i", 0.2896, 0, 0.5751], ["Hf", "4i", 0.3616, 0, 0.9511], ["Te", "4i", 0.2512, 0, 0.2176], ["Se", "4i", 0.4174, 0, 0.6542], ["S", "4i", 0.0811, 0, 0.8711]], "relaxed_in": "r²SCAN", "starting_structure": "a calculated one from the Open Quantum Materials Database"}, "values": {"mean_charges_e": {"Cu": 0.29, "Hf": 1.97, "Te": -0.75, "Se": -0.75, "S": -1.06}, "charges_of_unlike_sites_e": {"Cu1": 0.39, "Cu2": 0.2}, "mean_basin_volumes_Å3": {"Cu": 14.2, "Hf": 13.7, "Te": 32.4, "Se": 32.3, "S": 28.3}}, "ground_state": {"method": "r²SCAN", "program": "our DFT code", "energy_above_hull_meV_per_atom": 60, "magnetic_order": "none"}, "run_times": {"this_property": ["Our DFT code, r²SCAN single point with Bader charges (12 atoms, 150 k-points): 57 s on 4 vCPUs (AMD EPYC)."]}}